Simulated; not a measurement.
{"formula": "Ca3Mg7Ir4", "space_group": "C2/m", "property": "Bader charges", "method": {"name": "r²SCAN, with Bader's analysis of the density", "program": "our DFT code", "known_error": "In our tests on over 100 crystals, our DFT code's and VASP's mean charges of an element differed by 0.01 e in the median, and by about 0.3 e at most, in perchlorates, where our DFT code's match a calculation with all the electrons."}, "notes": ["Sites are numbered by element in the order of the structure's list, and are given only where an element's atoms differ by 0.05 e or more.", "A Bader charge is not an oxidation state: in a salt it's usually smaller, and in an alloy it also counts how the atoms share the space.", "Our own script averages the atoms' charges, and gives any maximum of the density on a bond between two like atoms of a non-metal or metalloid to those atoms.", "Electrons between the atoms, as in an electride, count as an atom's unless the density has a maximum there.", "The values leave out spin–orbit coupling."], "values": {"mean_charges_e": {"Ca": 1.35, "Mg": 1.39, "Ir": -3.45}, "charges_of_unlike_sites_e": {"Ca1": 1.41, "Ca2": 1.31, "Mg1": 1.19, "Mg2": 1.44, "Mg3": 1.46, "Mg4": 1.39, "Ir1": -3.71, "Ir2": -3.19}, "mean_basin_volumes_Å3": {"Ca": 14.4, "Mg": 8.1, "Ir": 47.4}}, "structure": {"cell": {"a": 16.059, "b": 4.311, "c": 10.284, "beta": 125.7}, "sites": [["Ca", "2a", 0, 0, 0], ["Ca", "4i", 0.3063, 0, 0.289], ["Mg", "2c", 0, 0, 0.5], ["Mg", "4i", 0.1697, 0, 0.4197], ["Mg", "4i", 0.3133, 0, 0.9814], ["Mg", "4i", 0.4877, 0, 0.7246], ["Ir", "4i", 0.1029, 0, 0.812], ["Ir", "4i", 0.3284, 0, 0.7321]], "relaxed_in": "r²SCAN", "starting_structure": "a calculated one from the Alexandria database"}, "ground_state": {"method": "r²SCAN", "program": "our DFT code", "energy_above_hull_meV_per_atom": 69, "magnetic_order": "none"}, "run_times": {"this_property": ["Our DFT code, r²SCAN single point with Bader charges (14 atoms, 324 k-points): 14 s on 16 vCPUs (AMD EPYC)."]}}